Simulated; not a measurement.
{"formula": "BaCuSn2", "space_group": "Cmcm", "property": "plasma frequency and Fermi velocity", "method": {"name": "r²SCAN", "program": "The DFT code and BoltzTraP2 26.3.1", "known_error": "In our tests on 28 metals, its plasma frequencies missed the measured ones by 13% in the median and were mostly too high, most of all in the magnets Fe and FeSn, at 1.7 and 2.6 times the measured."}, "notes": ["BoltzTraP2 interpolated the bands from 2889 irreducible k-points. The sums over the Fermi surface are at 300 K, without spin–orbit coupling. The plasma frequency is Drude's, unscreened. All electrons are taken to have one mean free path λ, which isn't calculated. Correlations that make electrons heavier are left out.", "The remaining notes are on the crystal's structure and ground state.", "A crystal with this formula and space group has been made, but this one began from another, predicted structure, and needn't have the same arrangement of atoms."], "structure": {"cell": {"a": 4.351, "b": 13.267, "c": 7.541}, "sites": [["Ba", "4c", 0, 0.056, 0.25], ["Cu", "4c", 0, 0.7839, 0.25], ["Sn", "8f", 0, 0.3349, 0.0529]], "relaxed_in": "r²SCAN", "starting_structure": "a calculated one from the Alexandria database"}, "values": {"plasma_frequency_eV": 3.86, "rms_fermi_velocity_1e5_m_per_s": 7.19, "resistivity_times_mean_free_path_1e-16_ohm_m2": 24.4, "lowest_plasma_frequency_eV": 1.71, "highest_plasma_frequency_eV": 5.17, "resistivity_times_mean_free_path_along_best_axis_1e-16_ohm_m2": 13.6, "resistivity_times_mean_free_path_along_worst_axis_1e-16_ohm_m2": 105}, "ground_state": {"method": "r²SCAN", "program": "dft", "energy_above_hull_meV_per_atom": 87, "magnetic_order": "none"}, "notes_on_the_results": {"notes": ["The plasma frequency is 5.17 eV along c, 3.89 along a and 1.71 along b, with a root mean square of 3.86. On their own k-mesh, these sums have 0.30 states per eV and atom at the Fermi level.", "The resistivity times λ is 13.6 × 10⁻¹⁶ Ω m² along c, 25.2 along a and 105 along b, with a harmonic mean of 24.4.", "The remaining notes are on the crystal's structure and ground state.", "Another structure of this formula, one from the Materials Project in space group Cmcm too but with its atoms arranged differently, lies 62 meV per atom below the crystal."]}, "run_times": {"this_property": ["r²SCAN single point with band energies (8 atoms, 216 k-points, bands at 68 k-points): 41 s on 4 vCPUs (Intel Xeon).", "r²SCAN single point with band energies, 9 runs (8 atoms, 216 k-points): from 10 s (bands at 168 k-points) to 49 s (bands at 1,445 k-points) on 16 vCPUs (Intel Xeon), summing to 4.2 min.", "BoltzTraP2, band interpolation and Boltzmann transport, 5 runs (8 atoms): from 4 s (4 bands, 68 irreducible k-points) to 62 s (5 bands, 2,889 irreducible k-points) on 4 vCPUs (AMD EPYC), summing to 82 s.", "Together these used 76 vCPU-minutes."]}}